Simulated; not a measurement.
{"formula": "Tl2Ag5F12", "space_group": "P-1", "property": "band gap", "method": {"name": "HSE06, without phonons or spin–orbit coupling, but for the values that name the coupling", "program": "dft", "known_error": "We have no test on such magnets, and in our tests on 44 magnetic insulators of 3d metals HSE06 missed the measured gap by 0.7 eV on average."}, "notes": ["Whether the gap is direct is judged in the zone of the magnetic cell, which is twice as large as the crystal's primitive cell and folds its bands.", "That is with the moments along c, and is only an estimate, since a magnet's band edges may be other states in the two methods.", "The remaining notes are on the crystal's structure and ground state.", "r²SCAN can choose the wrong magnetic order, or give one to a crystal that really has none."], "caution": "The crystal's structure or ground state is in some doubt; see the notes after the results.", "values": {"band_gap_eV": 1.8, "gap_type": "indirect, but nearly direct", "least_direct_gap_eV": 1.83, "band_gap_with_spin_orbit_eV": 1.76, "sizes_of_the_largest_moments_within_atomic_spheres_μB": {"Ag": 0.58, "F": 0.1}}, "structure": {"cell": {"a": 5.49, "b": 5.591, "c": 9.699, "alpha": 99.87, "beta": 99.35, "gamma": 101.56}, "sites": [["Tl", "2i", 0.2746, 0.1856, 0.4617], ["Ag", "1a", 0, 0, 0], ["Ag", "2i", 0.1939, 0.5961, 0.2008], ["Ag", "2i", 0.3777, 0.6728, 0.8574], ["F", "2i", 0.0271, 0.791, 0.4127], ["F", "2i", 0.0355, 0.2254, 0.2733], ["F", "2i", 0.2061, 0.3438, 0.9649], ["F", "2i", 0.3345, 0.9087, 0.0806], ["F", "2i", 0.4459, 0.5485, 0.6246], ["F", "2i", 0.4849, 0.0559, 0.6359]], "relaxed_in": "r²SCAN", "starting_structure": "a calculated one from the Alexandria database"}, "ground_state": {"method": "r²SCAN", "program": "dft", "energy_above_hull_meV_per_atom": 39, "band_gap_eV": 0.53, "band_gap_with_spin_orbit_eV": 0.49, "magnetic_order": "antiferromagnetic", "kind_of_order_is_decided_in_this_method": false}, "notes_on_the_results": {"notes": ["The gap with spin–orbit coupling is HSE06's, less the 0.04 eV that the coupling takes from the gap in r²SCAN on this structure.", "The coupling changes the ground state's gap by at most a third, and on average narrows its direct gaps by under a third of the least one, so the bands are taken not to be inverted by it.", "The remaining notes are on the crystal's structure and ground state.", "The crystal's relaxation began in space group C2/m with 19 atoms in the primitive cell, and didn't keep that symmetry.", "The magnetic order is undecided, since the lowest states are too close to rank with confidence.", "The ground state's band edges weren't searched for again with spin–orbit coupling, so its gap with that may be too wide."]}, "run_times": {"this_property": ["HSE06 single point with band energies (38 atoms, 12 k-points, bands at 5 k-points, spin-polarised): 2.2 min on 32 vCPUs (Intel Xeon)."]}}